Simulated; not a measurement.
{"film": "amorphous In–Zn oxide (In:Zn = 1:3)", "defect": "one added H", "series": "Added H atoms in amorphous In–Zn oxide (In:Zn = 1:3), from site to site", "method": "Plane-wave PAW DFT in our DFT code, at the one k-point (¼, ¼, ¼) and at the film's own fixed lattice. r²SCAN found the structures, with the middle of a smooth cutoff at 330 eV in the searches and then at 540 eV. HSE06, DD-PBE0 and HISS are single points at those structures, at 510 eV. DD-PBE0 has 1/ε∞ = 0.252 of exact exchange, by the film's calculated ε∞, and HISS is a double range-separated hybrid. An even number of electrons was relaxed without spin, and then tested for a lower magnetic state in r²SCAN, but in the hybrids only at saddles with a narrow gap. \"HSE06, relaxed\" is no single point, but has each structure converged again in HSE06. At each charge DFT relaxed starting structures about the site, and for a full shell that stayed there a learned potential proposed more. The lowest form at the site was taken, which needn't be the lowest in the cell. Where hops were searched, it then settled, step by step, into any lower minimum that it reaches with its electrons kept, either over less than 0.2 eV or, if that minimum is no hop away, by a way no higher than its lowest hop. Values are for the settled form unless they say otherwise. H was searched throughout one sphere, of radius 3.5 Å about an O, so its forms lie at different places. At +1 it's a hydroxyl. At −1 it was searched as H⁻ on metal, and separately as a hydroxyl beside two electrons that metals trap within 4.2 Å of the H, and a level takes the lower of those in each method unless it says otherwise. That second search mostly began by drawing two metals together as the O between them made way. It had no learned potential, hops or settling, so how fast its form arises is unknown, and charge 0 wasn't started from it. A formation energy has the Fermi level at the conduction edge, counts O from ½O₂ and H from ½H₂ at rest, and has Kumagai and Oba's correction for a charge's images. A level (q/q′) is the Fermi level at which those charges tie. Levels are counted from the same method's conduction edge in the perfect cell, with its atoms at rest, so a negative one is in the gap and a positive one in the band. That edge is at Γ, from a 2×2×2 mesh. Electrons that spread over more than a quarter of the atoms are the band's, and give no value. Atoms' shares and charges, lengths and harmonic wavenumbers are r²SCAN's. A free energy adds the ideal gas and three modes for each atom that comes or goes, and no other change in the film's vibrations or edges. To see whether the glass itself had relaxed, each full shell's form was undone, with any missing O put back in the best of up to 25 holes. A form one hop away wasn't, and may include such a gain. It's the end of one of the lowest few hops, and others may end lower. In, Ga and Zn count as bonded to O within 2.65, 2.35 and 2.5 Å, and to H within 2.45, 2.2 and 2.25. A bond to O is broken or made if it passes that by 0.15 Å on both sides. Coordinates are in Å from the O, the vacant site, the H or the middle of two H.", "film's_making": "The film is modelled by 7 cubic, periodic and stoichiometric cells of 153 atoms, with no surface and no hydrogen of their own. A learned potential cooled each from a melt, at 30 K/ps from 1,900 to 700 K, at no pressure. Most compositions were cooled more slowly, but those like this one then tend to crystallise. 3 more of this film's cells were dropped for beginning to crystallise. r²SCAN relaxed the cells to zero pressure, though a cube keeps a shear stress of about 1 GPa, and aged them: it put a vacancy (neutral, and +2) or a proton at each O, or a hydride beside each metal atom, relaxed, undid that and relaxed again, and kept any form that was over 0.04 eV lower with no O–O or metal–metal bond. A wider search can still find lower ones. A sputtered or ALD film isn't made so, and its structure may differ.", "known_errors": "At 34 sites r²SCAN's search was repeated with twice the effort and another seed. Of their 60 forms, 49 kept their energy within 0.05 eV. Seven came out lower, by up to 0.4 eV (about 30% of r²SCAN's gap), and four higher, by up to 0.75. Forms in five compositions were relaxed again in cells eight times as large, in r²SCAN at the lower cutoff and with no new search. Some bare vacancies then gave their electrons to the band, and fell by 0.4 to 1.5 eV (30% of r²SCAN's gap or more), so the small cell can hold forms that a film wouldn't. They were all three neutral ones whose filled level lay within 0.3 eV of the conduction edge, three of 13 from there to 0.7, and seven of nine at +1 within 0.6, but none of 13 deeper forms. With electrons kept at the defect, 39 levels moved by 0.05 eV (root mean square; 4% of that gap), and 81 formation energies by 0.06, but 20 others, in which more than five atoms move over 0.5 Å, by 0.18 (15%). At the same structures, 16 r²SCAN levels differed in VASP by 0.04 eV, and 40 formation energies by 0.07 (root mean squares; 3 and 5% of the gap). From each method's conduction edge, 29 levels lay on average 0.57 eV higher in r²SCAN than in the RPA with G₀W₀'s edge, and 0.40 higher in HSE06 (19 and 14% of G₀W₀'s gap). DD-PBE0's and HISS's differed from the RPA's by 2 and 5% of it (root mean squares), though their gaps are 17% wider. Those tests were made before the hydroxyl was searched at −1. With about twice the starts its energy stayed within 0.05 eV at 17 of 24 sites, fell at six, by up to 0.3 eV (about 25% of r²SCAN's gap), and rose at one, by 0.4. A site then also starts from the whole cell's other minima, which lowered about one in eight, by a median of 0.3 eV and up to 1.2. Others may be missed by as much. In cells eight times as large, 20 forms with two electrons trapped beside one H were relaxed again too. Five of the nine whose filled level lay over r²SCAN's conduction edge or within 0.3 eV of it gave them to the band, but none of 11 deeper ones. With their electrons kept, their levels moved by 0.05 eV (root mean square; 3% of r²SCAN's gap). With the hydroxyl, 13 r²SCAN levels differed in VASP by 0.02 eV (2% of the gap), and 11 lay on average 0.57 eV over the RPA's, HSE06's 0.36 over, DD-PBE0's 0.04 under and HISS's 0.06 over (19, 12, 1 and 2% of G₀W₀'s gap). The correction for images puts its whole charge at the H, which by a model of two point charges lowers its level by about 0.02 eV.", "lab_check": "We found no measured thermodynamic level or formation energy of this defect in an amorphous film, so those and their trends with composition are unchecked. r²SCAN and HSE06 make H a shallow donor in crystalline ZnO, In₂O₃ and β-Ga₂O₃, as H or muonium is observed to be, while DD-PBE0 and HISS put its (+1/−1) level 0.3 eV under β-Ga₂O₃'s conduction edge. In dense amorphous InGaZnO₄ each method makes the lowest H⁺ stabler than the lowest H⁻ up to the conduction edge, in all eight cells, and in HSE06 no neutral atom was stable at any of 58 sites, as measured carriers and muons imply. A hydroxyl beside two trapped electrons, which was searched after that check, is stabler than the cell's lowest H⁺ at the edge in one of them in DD-PBE0 and HISS, and in none in r²SCAN or HSE06. With no bar set, H⁻'s filled level there (at the 50 or so sites where it stood out from the valence band) was on average 27% shallower in HSE06 than a measured state that grows with H but may be OH's, and 3 to 6% deeper in HISS and DD-PBE0. Five of hydrogen's harmonic wavenumbers in crystalline ZnO and In₂O₃ were 5.3% from measured ones in r²SCAN (root mean square, with the stretches' anharmonicity taken out), which just misses our bar of 5%. HSE06's gap of amorphous InGaZnO₄ is 21% under measured ones, and DD-PBE0's and HISS's are 8 to 9% over.", "cell": {"atoms": "In18 Zn54 O81", "side_Å": 12.27, "film's_density_g/cm³": 6.03}, "site": "cell 2, site 122, an O that was chosen at random, apart from its cell's others", "cell's_gap_eV": {"r²SCAN": 0.87, "HSE06": 1.97, "DD-PBE0": 2.68, "HISS": 2.86, "HSE06, relaxed": 2.02}, "calculated_static_permittivity_in_the_correction": 13.3, "charges": [{"charge": "+1", "starting_structures": "51, of which 14 went to another place or bonding", "hydrogen_is": "a hydroxyl", "hydrogen": [{"nearest_O_Å": 1.003, "next_O_Å": 1.65, "between_those_O_Å": 2.63, "nearest_O's_metals": "Zn at 2.03 Å (4 O), Zn at 2.04 Å (4 O), Zn at 2.09 Å (4 O)", "Bader_charge_e": 0.6}], "from_the_chosen_site_Å": 5.23, "film's_change": {"furthest_move": "O by 0.66 Å", "move_over_0.5_Å": "1 O", "bonds_broken": "1 Zn–O"}, "atoms_within_3.5_Å_xyz": "H 0.00 0.00 0.00; O 0.34 -0.23 0.92; O -0.38 0.70 -1.44; Zn 1.52 1.49 0.74; Zn 0.95 -2.11 0.46; Zn -1.31 0.28 2.01; Zn 1.46 0.17 -2.09; Zn -2.39 -0.32 -0.88; O -2.33 1.10 0.48; Zn -1.13 2.32 -0.53; O 1.56 -1.66 -1.35; O 2.68 1.02 -0.74; O 0.17 2.87 0.85; Zn -0.11 -2.12 -2.28; O -1.93 -2.05 -1.70; Zn -1.10 0.72 -3.25", "H's_wavenumbers_cm⁻¹": [2952, 1148, 1113], "formation_energy_eV": {"r²SCAN": -0.99, "HSE06": -0.83, "DD-PBE0": -0.53, "HISS": -0.53, "HSE06, relaxed": -0.81}, "of_which_the_images'_correction_in_r²SCAN_eV": 0.1, "to_add_for_a_free_energy_eV": {"for its H, against 0.05 bar of H₂": {"100 °C": 0.44, "250 °C": 0.57}}}, {"charge": "0", "searched_without": "any start from the hydroxyl beside trapped electrons, which with one electron may be a form too, and the lowest", "starting_structures": "2, of which 1 gave electrons to the conduction band", "hydrogen_is": "H on metal", "hydrogen": [{"nearest_O_Å": 2.298, "its_metals": "Zn at 1.74 Å (5 O), Zn at 1.84 Å (4 O)", "Bader_charge_e": -0.19}], "from_the_chosen_site_Å": 2.98, "film's_change": {"furthest_move": "Zn by 0.62 Å", "move_over_0.5_Å": "1 Zn", "bonds_broken": "1 Zn–O", "bonds_made": "2 Zn–O"}, "formation_energy_eV": {"r²SCAN": 2.02, "HSE06": 2.41, "DD-PBE0": 2.41, "HISS": 2.6}}, {"charge": "−1", "searched_as": "H⁻ on metal", "starting_structures": "45, of which 13 gave electrons to the conduction band and 2 went to another place or bonding", "hydrogen_is": "H on metal", "hydrogen": [{"nearest_O_Å": 2.335, "its_metals": "Zn at 1.71 Å (5 O), Zn at 1.72 Å (4 O)", "Bader_charge_e": -0.45}], "from_the_chosen_site_Å": 2.88, "film's_change": {"furthest_move": "Zn by 0.66 Å", "move_over_0.5_Å": "2 Zn", "bonds_broken": "2 Zn–O", "bonds_made": "3 Zn–O"}, "atoms_within_3.5_Å_xyz": "H 0.00 0.00 0.00; Zn -1.58 0.00 0.64; Zn 0.95 -0.67 -1.27; O 2.30 0.35 0.23; O -2.27 -0.60 -1.16; In 1.33 0.40 2.24; O -1.46 2.22 -0.09; O -0.74 0.13 2.61; O 0.05 -2.50 -1.12; Zn -0.34 -2.65 0.81; O 1.32 -1.86 1.62; O 0.06 0.10 -2.90; Zn -1.69 0.80 -2.36; In 1.91 2.34 -0.37; O -2.11 -1.97 1.26; O 1.03 2.46 1.68; Zn -0.85 2.94 1.64; Zn 2.89 -1.91 0.36", "H's_wavenumbers_cm⁻¹": [1550, 934, 568], "highest_filled_Kohn–Sham_level_with_over_8%_on_H,_where_near_or_over_the_valence_edge_eV": {"r²SCAN": -0.35, "HSE06": -1.24, "DD-PBE0": -1.93, "HISS": -1.98, "HSE06, relaxed": -1.36}, "formation_energy_eV": {"r²SCAN": 1.74, "HSE06": 1.64, "DD-PBE0": 1.32, "HISS": 1.29, "HSE06, relaxed": 1.59}, "of_which_the_images'_correction_in_r²SCAN_eV": 0.1, "a_lower_form_one_hop_away": {"hop": "H moves among the metals", "barrier_in_r²SCAN_eV": 0.89, "formation_energy_eV": {"r²SCAN": 1.62, "HSE06": 1.45, "DD-PBE0": 1.14, "HISS": 1.02, "HSE06, relaxed": 1.42}}, "to_add_for_a_free_energy_eV": {"for its H, against 0.05 bar of H₂": {"100 °C": 0.3}}}, {"charge": "−1", "searched_as": "a hydroxyl beside two trapped electrons", "starting_structures": "98, of which 64 gave electrons to the conduction band, 5 went to another place or bonding and 7 trapped their charge elsewhere in the film", "hydrogen_is": "a hydroxyl", "hydrogen": [{"nearest_O_Å": 1.06, "next_O_Å": 1.33, "between_those_O_Å": 2.38, "nearest_O's_metals": "Zn at 1.95 Å (4 O), In at 2.21 Å (6 O), In at 2.21 Å (5 O)", "Bader_charge_e": 0.62}], "trapped_electrons": {"of_the_highest_filled_level": "In with 4 O has 28% (and gains 0.79 e)"}, "from_the_chosen_site_Å": 2.61, "film's_change": {"furthest_move": "O by 2.24 Å", "move_over_0.5_Å": "6 O, 8 Zn and 2 In", "bonds_broken": "4 In–O and 6 Zn–O", "bonds_made": "2 In–O and 7 Zn–O"}, "atoms_within_3.5_Å_xyz": "H 0.00 0.00 0.00; O 0.77 -0.31 0.66; O -0.95 0.60 -0.72; Zn -0.65 -0.87 -1.93; In 0.25 2.29 -0.54; Zn 1.43 -2.07 0.15; In -0.13 0.51 2.51; Zn -2.58 0.38 0.31; O 1.20 -1.46 -1.87; O -0.49 2.40 1.63; In 2.80 0.52 0.88; O -2.23 0.00 2.23; O -1.58 -2.50 -1.21; O 1.02 1.66 -2.54; O 2.04 2.52 0.45; Zn 2.29 0.14 -2.40; O 1.88 0.03 2.89", "H's_wavenumbers_cm⁻¹": [1979, 1328, 1183], "trapped_electrons'_Kohn–Sham_level_eV": {"r²SCAN": 0.23, "HSE06": -0.18, "DD-PBE0": -0.81, "HISS": -0.51, "HSE06, relaxed": -0.39}, "formation_energy_eV": {"r²SCAN": 1.93, "HSE06": 1.74, "DD-PBE0": 1.45, "HISS": 1.43, "HSE06, relaxed": 1.69}, "of_which_the_images'_correction_in_r²SCAN_eV": 0.06, "relaxed_at_+1,_in_r²SCAN_at_the_lower_cutoff": {"over_the_form_given_at_+1_eV": 0.46, "film's_furthest_atom_from_its_first_place_Å": 1.35}}], "level_(+1/−1)_from_the_conduction_edge_eV": {"r²SCAN": 1.36, "HSE06": 1.24, "DD-PBE0": 0.93, "HISS": 0.91, "HSE06, relaxed": 1.2}, "that_level_with_each_form_at_−1_eV": {"searched as H⁻ on metal": {"r²SCAN": 1.36, "HSE06": 1.24, "DD-PBE0": 0.93, "HISS": 0.91, "HSE06, relaxed": 1.2}, "searched as a hydroxyl beside two trapped electrons": {"r²SCAN": 1.46, "HSE06": 1.29, "DD-PBE0": 0.99, "HISS": 0.98, "HSE06, relaxed": 1.25}}, "that_level_with_the_lower_forms_one_hop_away_eV": {"r²SCAN": 1.3, "HSE06": 1.14, "DD-PBE0": 0.83, "HISS": 0.78, "HSE06, relaxed": 1.11}, "stable_charge_at_the_conduction_edge,_before_any_hop": {"r²SCAN": "+1", "HSE06": "+1", "DD-PBE0": "+1", "HISS": "+1", "HSE06, relaxed": "+1"}, "those_methods_agree_on_it": true, "notes": ["At charge +1, it settled outside the places or the bonding that were searched, and the values are for where it went.", "At charge 0, in relaxed HSE06, the electrons lie in the conduction band, so there is no value.", "At charge 0, the program warns of gap_may_close in relaxed HSE06.", "At charge 0, relaxing in HSE06 led to another structure, with a move of 2.4 Å, so that has no value.", "In the first form at −1, the film doesn't go back once the defect is undone, but in r²SCAN stays 0.11 eV over where it began.", "In the second form at −1, in r²SCAN and HSE06, the highest filled level lies over the conduction edge or within 0.3 eV of it, so in a larger cell the band may take its electrons.", "In the second form at −1, a start whose charge was trapped further off, and so doesn't count as this defect's, lay 0.2 eV lower in the search.", "In the second form at −1, the film doesn't go back once the defect is undone, but in r²SCAN stays 1.55 eV over where it began."], "note_on_the_runs": "A run of rough relaxations has up to four, with the time of all and the steps of the longest.", "run_times": ["rough r²SCAN relaxations of a search, in our DFT code, 31 runs (153 to 154 atoms): 42 to 385 s each on 8 vCPUs (AMD EPYC).", "relaxations with a learned potential, and not DFT, 2 runs (154 atoms): 4 to 7 s each on one shared H100.", "r²SCAN relaxation and single point, in our DFT code, 7 runs (153 to 154 atoms): 117 to 570 s each on 8 vCPUs (AMD EPYC, Intel Xeon).", "single points in HSE06, DD-PBE0, HISS, with the search for lower states, in our DFT code, 4 runs (153 to 154 atoms): 33 to 83 s each on one H200.", "HSE06 relaxation and single point, in our DFT code, 4 runs (153 to 154 atoms): 17 to 53 s each on one H200.", "r²SCAN force constants by finite differences, in our DFT code, 3 runs (154 atoms): 138 to 260 s each on 8 vCPUs (AMD EPYC).", "the molecule H₂ in each method, in our DFT code (2 atoms): 55 s on one H200.", "rough r²SCAN relaxations of a search, in our DFT code, 27 runs (153 to 154 atoms): 115 to 1,933 s each on 4 vCPUs (AMD EPYC, Intel Xeon).", "single points in HSE06, DD-PBE0, HISS, with the search for lower states, in our DFT code (154 atoms): 1,101 s on 16 vCPUs (Intel Xeon).", "HSE06 relaxation and single point, in our DFT code (154 atoms): 386 s on 16 vCPUs (AMD EPYC).", "r²SCAN relaxation and single point, in our DFT code (153 atoms): 11 s on one H200.", "single points in r²SCAN, HSE06, DD-PBE0, HISS, with the search for lower states, in our DFT code (153 atoms): 89 s on one H200.", "single points in HSE06, with the search for lower states, in our DFT code (153 atoms): 28 s on one H200."]}